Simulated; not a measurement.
{"formula": "K2TcBr2Cl4", "space_group": "C2/m", "property": "effective masses", "method": {"name": "r²SCAN+rVV10 without spin–orbit coupling or phonons, as the bare bands' conductivity masses, averaged over each edge's carriers at 300 K", "program": "The DFT code and BoltzTraP2 26.3.1"}, "notes": ["A carrier's mass is the harmonic mean over directions.", "The distance to the next band is the least at one k-point, among the states within 0.1 eV of the edge.", "The moments are held in their order, which a real crystal may have lost at 300 K. Another order, even of nearly the same energy, can halve or double a heavy mass.", "Values are capped at 50 mₑ. A heavier mass is only rough, and the interpolation's noise can make it far too light.", "The remaining notes are on the crystal's structure and ground state.", "Without a U, the gap in r²SCAN+rVV10 of a compound with moments on an open d shell can be several times too narrow.", "r²SCAN+rVV10 can choose the wrong magnetic order, or give one to a crystal that really has none."], "caution": "Some of these results are doubtful; see the notes after them.", "structure": {"cell": {"a": 12.215, "b": 6.951, "c": 7.034, "beta": 124.98}, "sites": [["K", "4i", 0.2491, 0, 0.7685], ["Tc", "2a", 0, 0, 0], ["Br", "4i", 0.2493, 0, 0.2958], ["Cl", "8j", 0.0228, 0.2394, 0.7871]], "relaxed_in": "r²SCAN+rVV10", "starting_structure": "a calculated one from the Alexandria database"}, "values": {"electron_mass_mₑ": 3.1, "electron_masses_by_direction_mₑ": {"along b": 1.9, "along c": 2.4, "normal to the bc plane": "over 50"}, "electron_density_of_states_mass_mₑ": 4.0, "effective_density_of_conduction_states_at_300_K_per_cm3": 2e+20, "distance_to_the_next_conduction_band_of_its_spin_eV": 0.03, "hole_mass_mₑ": 2.6, "hole_masses_by_direction_mₑ": {"along b": 1.7, "along c": 1.9, "normal to the bc plane": 27}, "hole_density_of_states_mass_mₑ": 3.8, "effective_density_of_valence_states_at_300_K_per_cm3": 1.9e+20, "distance_to_the_next_valence_band_of_its_spin_eV": 0.03}, "ground_state": {"method": "r²SCAN+rVV10", "program": "dft", "energy_above_hull_meV_per_atom": 4, "magnetic_order": "antiferromagnetic"}, "notes_on_the_results": {"notes": ["Electrons: 1.94 mₑ along b, 2.35 along c and 62 normal to the bc plane, with a harmonic mean of 3.13. Their density-of-states mass, with all bands and valleys, is 3.95 mₑ. At the edge's own wavevector, the next band of its spin lies 0.17 eV higher. Among the states within 0.1 eV of the edge, that vertical distance falls to about 0.03 eV.", "HSE06 puts a band edge in another valley, so the masses may differ from these.", "The magnetic cell is twice as large as the crystal's primitive cell. That folds the bands, so the next band can be the same one, brought from another wavevector."], "on_the_method": {"known_error": "We have no test on magnets or on bands as narrow as its electrons', whose masses depend strongly on the functional, and whose real carriers often hop as small polarons."}}, "run_times": {"this_property": ["r²SCAN+rVV10 single point with band energies, 6 runs (18 atoms, 90 k-points, spin-polarised): from 14 s (bands at 1 k-point) to 98 s (bands at 320 k-points) on 16 vCPUs, summing to 5.2 min.", "BoltzTraP2, band interpolation and Boltzmann transport (18 atoms, 16 bands, 492 irreducible k-points): 9 s on 4 vCPUs (AMD EPYC).", "Together these used 84 vCPU-minutes."]}}